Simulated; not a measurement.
{"formula": "Sr2MoO5", "space_group": "P1", "property": "band gap", "method": {"name": "HSE06, without phonons or spin–orbit coupling, but for the values that name the coupling", "program": "dft", "known_error": "In our tests on 25 oxides of early transition metals to which it gave 2 to 4 eV, HSE06 missed the measured gap, mostly an edge of absorption, by 0.4 eV on average, and was usually too wide."}, "notes": ["Coordinates of k are in the reciprocal axes of the conventional cell."], "values": {"band_gap_eV": 3.2, "gap_type": "indirect", "valence_top_at": "zone-boundary point k = (0.5, 0, 0)", "conduction_bottom_at": "Γ", "least_direct_gap_eV": 3.32, "least_direct_gap_at": "zone-boundary point k = (0, 0, 0.5)", "band_gap_with_spin_orbit_eV": 3.19}, "structure": {"cell": {"a": 4.094, "b": 11.025, "c": 11.653, "alpha": 90.01, "beta": 90.03, "gamma": 90.13}, "sites": [["Sr", "1a", 0, 0, 0], ["Sr", "1a", 0.0018, 0.4998, 0.9296], ["Sr", "1a", 0.0087, 0.0083, 0.6485], ["Sr", "1a", 0.4815, 0.2941, 0.5], ["Sr", "1a", 0.4857, 0.2852, 0.1486], ["Sr", "1a", 0.4863, 0.7937, 0.43], ["Sr", "1a", 0.4991, 0.7855, 0.7813], ["Sr", "1a", 0.9906, 0.5084, 0.2809], ["Mo", "1a", 0.4266, 0.7272, 0.0953], ["Mo", "1a", 0.5748, 0.2271, 0.8344], ["Mo", "1a", 0.9138, 0.0664, 0.3347], ["Mo", "1a", 0.9155, 0.5668, 0.5953], ["O", "1a", 0.001, 0.8996, 0.8266], ["O", "1a", 0.0043, 0.2211, 0.8363], ["O", "1a", 0.4843, 0.0722, 0.3364], ["O", "1a", 0.486, 0.5731, 0.5936], ["O", "1a", 0.4944, 0.3943, 0.3265], ["O", "1a", 0.4941, 0.1672, 0.6947], ["O", "1a", 0.4956, 0.1366, 0.9606], ["O", "1a", 0.5008, 0.8846, 0.0755], ["O", "1a", 0.5019, 0.3845, 0.8539], ["O", "1a", 0.5049, 0.6365, 0.9692], ["O", "1a", 0.5056, 0.6674, 0.235], ["O", "1a", 0.507, 0.8942, 0.6032], ["O", "1a", 0.9861, 0.4092, 0.5759], ["O", "1a", 0.9912, 0.3993, 0.1029], ["O", "1a", 0.9888, 0.9092, 0.3545], ["O", "1a", 0.9917, 0.1572, 0.4608], ["O", "1a", 0.9939, 0.6569, 0.4688], ["O", "1a", 0.9969, 0.7211, 0.0933], ["O", "1a", 0.9951, 0.1265, 0.1951], ["O", "1a", 0.9984, 0.6268, 0.7348]], "relaxed_in": "r²SCAN", "starting_structure": "a calculated one from the Alexandria database"}, "ground_state": {"method": "r²SCAN", "program": "dft", "energy_above_hull_meV_per_atom": 69, "band_gap_eV": 2.17, "magnetic_order": "none"}, "notes_on_the_results": {"notes": ["The gap with spin–orbit coupling is HSE06's, less the 0.01 eV that the coupling takes from the gap in r²SCAN on this structure."]}, "run_times": {"this_property": ["HSE06 single point with band energies (32 atoms, 20 k-points, bands at 4 k-points): 55 s on 32 vCPUs (AMD EPYC).", "r²SCAN+SOC single point with band energies (32 atoms, 16 k-points, with a search for the band edges over many further k-points): 3.4 min on 16 vCPUs (AMD EPYC).", "Together these used 83 vCPU-minutes.", "Of these, the runs added for a study of the band edges with spin–orbit coupling (methods run: r²SCAN+SOC) used 54 vCPU-minutes.", "A calculation may also rest on runs that weren't added for it."]}}